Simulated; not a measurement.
{"property": "segregation of a dopant, solute or vacancy to a planar fault", "host": "Ru", "host_structure": "hcp", "fault": "I1 stacking fault on (0 0 0 1)", "guest": "Al on a site of Ru", "series": ["Guests on sites of Ru at the I1 stacking fault on (0 0 0 1) in hcp Ru"], "definition": "A segregation energy is that of the cell with the guest at a site, less that with it at the reference, 10.7 Å from the fault's middle. A negative one means that the fault binds the guest.", "method": "r²SCAN, with plane waves and PAW, in a fixed periodic cell of 132 sites, in which the faults lie 23 Å apart and the guest 9.4 Å from its images. The learned potential PET-MAD, which knows no charge, relaxed 15 starts, with the guest or its neighbours pushed off each site. r²SCAN relaxed every atom, from each ideal site, keeping each start's symmetry. The plane waves faded out smoothly about a cutoff of 450 eV, with Gaussian smearing of 0.2 eV, and energies are taken to zero width. It was relaxed on 4×4×1 k-points, and its energy is on 7×7×2. The DFT code's search for lower electronic states ran on each final structure, on the coarser mesh, and included magnetic ones. PBEsol and RPBE repeated the main sites as single points on r²SCAN's structures, at 360 and 360 eV. The structures were scaled by 0.996 for PBEsol and 1.011 for RPBE, which brings the pure host to that functional's own volume. There is no spin–orbit coupling, and no vibration or temperature. Neighbours are listed out to 3.22 Å, or to 1.22 times the nearest one's distance if that is more.", "known_errors": "No segregation energy has been checked directly. The changes that they imply in an intrinsic fault's energy missed their check against four measured alloys of Cu and Ag, with 5 to 10% of solute: all fell, as measured, but the median error was 75% (8 mJ/m²), and the three of Cu fell too far. Wider or longer cells, or denser k-meshes, moved the energies of ten substitutional solutes in nonmagnetic elemental metals by 0.005 eV (5%) on average, and at most by 0.02. Larger cells weren't tried in compounds. A search with three times the starts and no symmetry changed one of 13 cases drawn at random, none of them an interstitial, by over 0.01 eV. That was Ni in TiN, by 0.06, which can leave its site in several directions. A metal's expansion is an estimate, corrected by the finer mesh's stress and a guessed stiffness, and can differ by 0.05 Å from its relaxed structure's.", "doubts": ["Some of these results are doubtful; see the notes after them."], "segregation_energy_on_the_site_nearest_the_fault's_middle_eV": {"r2SCAN": -0.253, "PBEsol": -0.255, "RPBE": -0.239}, "sites": [{"height_ang": 0.0, "segregation_energy_eV": {"r2SCAN": -0.253, "PBEsol": -0.255, "RPBE": -0.239}, "r2SCAN": {"without_the_guest": {"stacking": "cubic", "neighbours_ang": "6 Ru at 2.673, 6 Ru at 2.704", "bader_charge_e": -0.01}, "neighbours_ang": "6 Ru at 2.683, 6 Ru at 2.758", "move_off_the_site_ang": 0.0, "bader_charge_e": 1.97, "segregation_on_the_coarser_mesh_eV": -0.256}}, {"height_ang": -2.17, "segregation_energy_eV": {"r2SCAN": -0.231, "PBEsol": -0.227, "RPBE": -0.214}, "r2SCAN": {"without_the_guest": {"stacking": "hexagonal", "neighbours_ang": "3 Ru at 2.622, 3 Ru at 2.673, 6 Ru at 2.704", "bader_charge_e": 0.0}, "neighbours_ang": "6 Ru at 2.692, 6 Ru at 2.717", "move_off_the_site_ang": 0.06, "segregation_on_the_coarser_mesh_eV": -0.243}}, {"height_ang": -4.28, "segregation_energy_eV": {"r2SCAN": 0.087}, "r2SCAN": {"without_the_guest": {"stacking": "hexagonal", "neighbours_ang": "3 Ru at 2.622, 3 Ru at 2.643, 6 Ru at 2.704", "bader_charge_e": 0.01}, "neighbours_ang": "3 Ru at 2.654, 3 Ru at 2.661, 6 Ru at 2.714", "move_off_the_site_ang": 0.02, "bader_charge_e": 2.07, "segregation_on_the_coarser_mesh_eV": 0.072}}, {"height_ang": -8.55, "segregation_energy_eV": {"r2SCAN": -0.042}, "r2SCAN": {"without_the_guest": {"stacking": "hexagonal", "neighbours_ang": "3 Ru at 2.641, 3 Ru at 2.649, 6 Ru at 2.704", "bader_charge_e": 0.0}, "neighbours_ang": "3 Ru at 2.668, 3 Ru at 2.672, 6 Ru at 2.719", "move_off_the_site_ang": 0.01, "bader_charge_e": 2.04, "segregation_on_the_coarser_mesh_eV": -0.072}}, {"height_ang": -10.68, "role": "the reference", "stands_at_eV": 0.0, "r2SCAN": {"without_the_guest": {"stacking": "hexagonal", "neighbours_ang": "6 Ru at 2.640, 6 Ru at 2.704", "bader_charge_e": 0.0}, "neighbours_ang": "1 Ru at 2.658, 2 Ru at 2.664, 3 Ru at 2.670, 6 Ru at 2.717", "move_off_the_site_ang": 0.01, "bader_charge_e": 2.06}}], "change_in_the_fault's_energy_for_each_percent_of_those_sites_mJ_per_m2": {"about": "It's an estimate for dilute guests spread at random, with no segregation. One part sums the energies on the 5 atomic planes of Ru nearest the fault, and is uncertain by about 5.3, from the reference alone. The other is from the fault's own stress, as each per cent changes the lattice by +0.017%, taken as alike along all axes.", "r2SCAN": -13.4, "its_parts": {"from_the_sites": -13.7}}, "relaxation_volume_at_the_reference_from_the_cell's_pressure_r2SCAN_ang3": 0.7, "clean_fault_r2SCAN": {"energy_mJ_per_m2": 353, "expansion_along_the_normal_ang": 0.04, "volume_for_each_site_ang3": 13.52}, "perfect_crystal_r2SCAN": {"space_group": "P6_3/mmc (194)", "unstrained_cell_to_which_the_indices_refer": {"a_ang": 2.704, "b_ang": 2.704, "c_ang": 4.263, "alpha": 90.0, "beta": 90.0, "gamma": 120.0}, "bulk_modulus_at_fixed_shape_and_sites_GPa": 338}, "structures_r2SCAN": {"about": "The atoms are those nearest the guest, in Å from it, with z along the fault's normal.", "cell_ang": [[8.113, -4.684, 0.0], [0.0, 9.368, 0.0], [-1.352, 0.781, 23.483]], "at_a_height_of_0.0_ang": ["Al 0.000 0.000 0.000", "Ru 0.005 1.559 -2.182", "Ru 1.348 0.784 2.182", "Ru -1.348 -0.784 -2.182", "Ru -0.005 -1.559 2.182", "Ru -1.354 0.782 2.183", "Ru 1.354 -0.782 -2.183", "Ru 2.757 0.001 0.002", "Ru 1.377 -2.388 0.002", "Ru -2.757 -0.001 -0.002", "Ru -1.377 2.388 -0.002", "Ru 1.380 2.390 0.000", "Ru -1.380 -2.390 0.000", "Ru 2.694 -1.556 2.163", "Ru -2.694 1.556 -2.163", "Ru -0.003 3.119 2.164", "Ru 2.703 1.557 -2.164", "Ru -2.703 -1.557 2.164", "Ru 0.003 -3.119 -2.164", "Ru 0.007 -0.004 -4.271", "Ru -0.007 0.004 4.271", "Ru 1.345 -3.899 2.176", "Ru -1.345 3.899 -2.176", "Ru 1.356 3.901 -2.175", "Ru 2.700 3.124 2.175", "Ru -2.700 -3.124 -2.175", "Ru -1.356 -3.901 2.175", "Ru 2.709 -3.123 -2.174", "Ru 4.060 -0.785 -2.174", "Ru -4.060 0.785 2.174"], "at_the_reference": ["Al 0.000 0.000 0.000", "Ru -1.348 0.778 2.154", "Ru 1.358 0.781 2.155", "Ru 0.003 -1.566 2.155", "Ru 1.346 0.786 -2.167", "Ru -0.008 -1.559 -2.167", "Ru -1.356 0.783 -2.167", "Ru 2.715 -0.008 -0.006", "Ru 1.365 -2.347 -0.006", "Ru 1.348 2.359 -0.006", "Ru -1.369 -2.347 -0.006", "Ru -2.719 -0.009 -0.008", "Ru -1.351 2.359 -0.008", "Ru -2.698 -1.564 2.120", "Ru 0.005 3.119 2.120", "Ru 2.696 -1.557 -2.132", "Ru 2.708 -1.564 2.121", "Ru -2.707 -1.558 -2.132", "Ru -0.004 3.123 -2.132", "Ru 0.004 -0.002 4.245", "Ru -0.010 0.005 -4.250", "Ru -4.051 0.780 2.124", "Ru -2.701 3.118 2.124", "Ru 2.710 3.119 2.125", "Ru 4.051 0.785 -2.137", "Ru -1.346 -3.906 2.125", "Ru 1.346 -3.900 -2.137", "Ru 1.355 -3.906 2.126", "Ru -2.712 3.126 -2.138", "Ru 4.052 2.341 -0.007"]}, "notes_on_the_results": {"doubts": ["The two farthest sites differ by 0.042 eV, or 17% of the largest energy near the fault, so the reference is that uncertain."]}, "run_times": ["r²SCAN relaxation of the perfect crystal, in the DFT code (2 atoms): 19 s on 8 vCPUs (AMD EPYC).", "r²SCAN relaxation of a fault, with single points of it and of the perfect crystal, in the DFT code (11 atoms): 214 s on 16 vCPUs (AMD EPYC).", "a search of a guest's sites and forms on the learned potential PET-MAD (132 atoms): 51 s on 16 vCPUs (AMD EPYC).", "r²SCAN runs of the wide cell without a guest, in the DFT code, 2 runs (132 atoms): 139 to 324 s each on 16 vCPUs (AMD EPYC).", "r²SCAN relaxation and single point of a guest at one site, in the DFT code, 5 runs (132 atoms): 1,919 to 2,469 s each on 16 vCPUs (AMD EPYC).", "PBEsol search for the perfect crystal's volume, in the DFT code (2 atoms): 7 s on 8 vCPUs (AMD EPYC).", "PBEsol single points on r²SCAN's structures, in the DFT code, 3 runs (132 atoms): 460 to 696 s each on 16 vCPUs (AMD EPYC).", "RPBE search for the perfect crystal's volume, in the DFT code (2 atoms): 9 s on 8 vCPUs (AMD EPYC).", "RPBE single points on r²SCAN's structures, in the DFT code, 3 runs (132 atoms): 606 to 693 s each on 16 vCPUs (AMD EPYC)."]}